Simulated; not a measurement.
{"formula": "DyBi2O4I", "space_group": "P4/mmm", "property": "point defect", "of": {"defect": "Dy on Bi's site"}, "method": {"name": "r²SCAN supercell at one k-point, searched from several starting structures in PBEsol, corrected for its size, and set against HSE06's band edges, with the 4f electrons of Dy held in the core, as many as Dy³⁺ has", "program": "VASP 6.6.1, with our DFT code for the band edges and the permittivity, and pydefect 0.10.1 for the correction", "known_error": "This sort of defect wasn't checked systematically, but donors' levels deeper than 0.1 eV were 0.4 eV from measured ones on average, and anion vacancies' 0.6 eV; any level at which the 4f shell of Dy gains or loses an electron is missing, and so is any charge that needs one; formation energies were 0.5 eV off for Schottky and Frenkel pairs, nearly all in halides, and a like calculation of neutral oxygen vacancies was 0.8 eV off."}, "notes": ["Charges from +2 to −2 were calculated, in a supercell of 64 atoms whose images lie 11.1 Å apart. There, at one mean-value k-point, away from Γ, VASP relaxed 13 defect structures with PBEsol, and then, with r²SCAN, the best at each charge that the defect held. A relaxation stops, often at its first step in the second functional, once it is predicted to gain under 4 meV more in the first or 8 meV in the second, and that gain is counted. One that runs out of steps may have up to 50 meV left. The size correction (after Kumagai and Oba) uses a static permittivity of 18 to 29 by axis.", "The competing phases have Dy only as trivalent, so a real phase with another valence could raise the defect's least cost.", "I₂ and O₂ are taken as no richer than at 1000 K and 1 bar, and all else is at 0 K.", "An electron that might trap itself beside it wasn't sought. Only the nearest neighbours are listed, so longer bonds may be left out.", "The remaining notes are on the crystal's structure and ground state.", "Dy is calculated as trivalent, with its 4f electrons held in the core, so their moment and levels are left out. Its PAW file is pslibrary's, regenerated with an added f projector that was set by agreement with VASP.", "The gap in r²SCAN is typically 20 to 30% too narrow, by our tests.", "With spin–orbit coupling a gap in r²SCAN is usually too narrow, so it needn't be nearer the real one than the gap without.", "The ground state's values with spin–orbit coupling are our DFT code's without it, plus the changes that VASP finds in r²SCAN, since our DFT code can't add it with our PAW files that hold 4f electrons in the core."], "caution": "The crystal's structure or ground state is in some doubt; see the notes after the results.", "structure": {"cell": {"a": 3.907, "c": 9.677}, "sites": [["Dy", "1a", 0, 0, 0], ["Bi", "2h", 0.5, 0.5, 0.2543], ["O", "4i", 0, 0.5, 0.1414], ["I", "1b", 0, 0, 0.5]], "relaxed_in": "r²SCAN", "starting_structure": "a measured one from the Crystallography Open Database"}, "values": {"host_band_gap_eV": 2.17, "stable_charges": [0], "transition_levels": [], "formation_energy_with_fermi_level_at_valence_band_top_eV": {"+2": 1.36, "0": 0.56}, "formation_energy_with_fermi_level_in_mid_gap_eV": 0.56, "growth_for_these_energies": {"favours_the_defect": "most", "chemical_potentials_from_elements_at_0_K_eV": {"Dy": -6.16, "Bi": 0.0}, "in_equilibrium_with": ["elemental Bi", "I₂ gas at 1000 K and 1 bar", "solid Dy₂O₃ from the Materials Project"]}, "opposite_growth": {"chemical_potentials_from_elements_at_0_K_eV": {"Dy": -6.93, "Bi": 0.0}, "in_equilibrium_with": ["solid Bi₃O₄I (structure by analogy)"], "adds_to_formation_energy_eV": 0.77}}, "ground_state": {"method": "r²SCAN", "program": "our DFT code", "energy_above_hull_meV_per_atom": 0, "magnetic_order_without_4f_moments": "none"}, "notes_on_the_results": {"notes": ["Aligned by the mean electrostatic potential, HSE06's valence-band top lies 0.35 eV below r²SCAN's, and its conduction-band bottom 0.10 eV above r²SCAN's, whose gap is 1.72 eV with the supercell's settings. These values leave out spin–orbit coupling, which narrows the ground state's gap by 0.36 eV. The 4f electrons of Dy are held in the core, so any band edge, level or trapping that they would bring is left out. Unless it is said below, a deep level stays put while those edges move, so its depth changes by that edge's shift.", "The defect is neutral at every Fermi level, with no level in the gap. No positive state was found to be stable in the gap (though the crossing (+2/0) lies only 0.40 eV inside the valence band).", "At a charge of 0, it has 4 O at 2.22 Å, where Bi had 4 O at 2.24 Å.", "The remaining notes are on the crystal's structure and ground state.", "The ground state's band edges weren't searched for again with spin–orbit coupling, so its gap with that may be too wide."]}, "run_times": {"this_property": ["Our DFT code, r²SCAN single point, 2 runs (8 atoms): 6 s (64 k-points) and 8 s (256 k-points) on 4 vCPUs (AMD EPYC).", "Our DFT code, HSE06 single point with band energies (8 atoms, 64 k-points, bands at 1 k-point): 21 s on 16 vCPUs (AMD EPYC).", "Our DFT code, r²SCAN single point with band energies (8 atoms, 128 k-points, bands at 4 k-points): 7 s on 4 vCPUs (AMD EPYC).", "Our DFT code, r²SCAN DFPT Γ-point phonons, permittivity and Born charges with their ground state (8 atoms, 100 k-points, 400-point k-mesh for the field's response in a reduced basis, 864-point k-mesh for the sum of the electric susceptibility): 1.9 min on 16 vCPUs (AMD EPYC).", "pydefect, finite-size charge corrections, 16 runs: 2 to 4 s each on 4 vCPUs, summing to 38 s.", "Its runs, timed or not, include those on the perfect crystal, and any on an element, but not those behind its hull of competing phases."]}}